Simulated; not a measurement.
{"formula": "BiAuS2", "space_group": "R-3m", "property": "band gap under pressure", "method": {"name": "r²SCAN+rVV10, from cells of slightly less and more volume with the shape and atoms relaxed, at 0 K", "program": "dft", "known_error": "In our tests of r²SCAN on nine mostly stiff crystals without moments, the gap's dE/d ln V was on average 1.0 eV from the measured one and its dE/dP 7 meV per GPa, though a soft crystal's error per GPa can be many times that."}, "notes": ["The remaining notes are on the crystal's structure and ground state.", "Without spin–orbit coupling, the gap in r²SCAN+rVV10 of a compound of Pb, Bi or Po can be far wider than the real one, as it is in PbTe and Bi₂Te₃.", "With spin–orbit coupling a gap in r²SCAN+rVV10 is usually too narrow, so it needn't be nearer the real one than the gap without."], "caution": "Some of these results are doubtful; see the notes after them.", "structure": {"cell": {"a": 4.165, "c": 22.36}, "sites": [["Bi", "3a", 0, 0, 0], ["Au", "3b", 0, 0, 0.5], ["S", "6c", 0, 0, 0.3987]], "relaxed_in": "r²SCAN+rVV10", "starting_structure": "a calculated one from the Alexandria database"}, "values": {"gap_slope_with_pressure_meV_per_GPa": 94.6, "gap_slope_with_log_volume_eV": -4.13, "least_direct_gap_slope_with_log_volume_eV": -4.02, "hydrostatic_bulk_modulus_GPa": 43.7}, "ground_state": {"method": "r²SCAN+rVV10", "program": "dft", "energy_above_hull_meV_per_atom": 91, "band_gap_eV": 1.01, "band_gap_with_spin_orbit_eV": 0.42, "magnetic_order": "none"}, "notes_on_the_results": {"notes": ["With 2% less and more volume (steps of 0.02 in ln V), and the shape and atoms relaxed, the pressure changes by +0.89 and −0.85 GPa, which is a bulk modulus of 43.7 GPa. Each 1% of volume changes a by 0.57% and c by −0.13%.", "The r²SCAN+rVV10 gap changes by +86 meV when squeezed and by −79 meV when stretched, so dE/d ln V is −4.13 eV and dE/dP is 94.6 meV per GPa.", "The least direct gap changes by +81 meV when squeezed and by −80 meV when stretched, so its dE/d ln V is −4.02 eV and its dE/dP is 92.0 meV per GPa.", "Spin–orbit coupling more than halves the gap in r²SCAN+rVV10, so these values, which leave it out, may be far off.", "The remaining notes are on the crystal's structure and ground state.", "Another structure of this formula, one built by analogy with a form of AgBiS₂, in space group P3_221, lies 36 meV per atom below the crystal."]}, "run_times": {"this_property": ["r²SCAN+rVV10 relaxation in a fixed cell, 5 runs (4 atoms, 392 k-points): from 8 s (1 step) to 14 s (3 steps) on 4 vCPUs (AMD EPYC), summing to 56 s.", "r²SCAN+rVV10 single point with band energies, 3 runs (4 atoms, bands at 41 k-points): from 6 s (100 k-points) to 8 s (242 k-points) on 4 vCPUs (AMD EPYC), summing to 20 s.", "Together these used 5.1 vCPU-minutes."]}}